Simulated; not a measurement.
{"series": "Capture at the levels of v_Si–F_i in SiGe, ordered as zinc blende (the real alloy is random)", "what_changes": "the charge", "about": "These values are gathered from the members' own records, and the series may have further members that aren't given here. A pair of members is compared in the methods that have both. The methods disagree on it if two put it in opposite orders, each by more than any stated margin, and it's otherwise too close to tell if one is within that margin. Signs are counted likewise. A percentage is null where the mean size is within the margin. Agreement between methods doesn't show that they're right.", "quantities": [{"quantity": "the level above the valence band, in eV", "methods_and_checks": ["DFT, in supercells of 120 to 224 sites, with the screened hybrid HSE06, r²SCAN with 1/ε∞ of exact exchange (DD-r²SCAN), the middle-range hybrid HISS and plain r²SCAN. Each has its own band edges and its own curves, along the line between the two charges' minima. A small v is a vacancy. HSE06's levels passed their lab check, missing 55 measured ones, mostly in Si, Ge and GaN, by 0.13 eV on average (10% of the gap), while HISS's and r²SCAN's failed it. HSE06's differences within a host missed by 0.14 eV, nearly their own mean size, its only three in oxides were about 0.4 eV too shallow, and no gate oxide or silicon nitride was checked."], "members": [{"member": "(+1/0)", "note": "Its own record has further notes. The search for starts, in HSE06 or r²SCAN, met a state well under its own lowest v_Si–F_i(0), at this charge or another, in which the host had rearranged further or another defect had formed. That state wasn't taken as a start.", "HSE06": 0.33, "DD-r²SCAN": 0.26, "r²SCAN": 0.13}, {"member": "(0/-1)", "note": "Its own record has further notes. The search for starts, in HSE06 or r²SCAN, met a state well under its own lowest v_Si–F_i(0), at this charge or another, in which the host had rearranged further or another defect had formed. That state wasn't taken as a start. The search for starts, in HSE06 or r²SCAN, met a state well under its own lowest v_Si–F_i(-1), at this charge or another, in which the host had rearranged further or another defect had formed. That state wasn't taken as a start.", "HSE06": 0.62, "DD-r²SCAN": 0.56, "r²SCAN": 0.41}, {"member": "(-1/-2)", "note": "Its own record has further notes. It's outside the gap in r²SCAN. The search for starts, in HSE06 or r²SCAN, met a state well under its own lowest v_Si–F_i(-1), at this charge or another, in which the host had rearranged further or another defect had formed. That state wasn't taken as a start. The search for starts, in HSE06 or r²SCAN, met a state well under its own lowest v_Si–F_i(-2), at this charge or another, in which the host had rearranged further or another defect had formed. That state wasn't taken as a start.", "HSE06": 1.02, "DD-r²SCAN": 1.01, "r²SCAN": 0.81}], "agreement": {"margin": 0.03, "all methods": {"on_each_member's_sign": {"agree": 3, "disagree": 0}, "on_each_pair's_order": {"agree": 3, "disagree": 0}}, "DD-r²SCAN against HSE06": {"on_each_member's_sign": {"agree": 3, "disagree": 0}, "on_each_pair's_order": {"agree": 3, "disagree": 0}, "mean_difference": -0.0467, "mean_absolute_difference_as_percent_of_the_mean_size": 7.1, "mean_absolute_difference_in_changes_between_members_as_percent_of_their_mean_size": 8.7}, "r²SCAN against HSE06": {"on_each_member's_sign": {"agree": 3, "disagree": 0}, "on_each_pair's_order": {"agree": 3, "disagree": 0}, "mean_difference": -0.207, "mean_absolute_difference_as_percent_of_the_mean_size": 31.5, "mean_absolute_difference_in_changes_between_members_as_percent_of_their_mean_size": 1.4}}}, {"quantity": "the mean of the two charges' relaxation energies, in eV"}, {"quantity": "the classical barrier to capturing an electron, in eV, where the level is in the gap and the curves give one under 2.5"}, {"quantity": "the classical barrier to capturing a hole, in eV, where the level is in the gap and the curves give one under 2.5", "methods_and_checks": ["DFT, in supercells of 120 to 224 sites, with the screened hybrid HSE06, r²SCAN with 1/ε∞ of exact exchange (DD-r²SCAN), the middle-range hybrid HISS and plain r²SCAN. Each has its own band edges and its own curves, along the line between the two charges' minima. A small v is a vacancy. These missed their lab check: half of 16 in HSE06 were 0.12 to 2.3 eV where the measured activation energy is under 0.09, so a high one doesn't show that the real capture is slow."], "members": [{"member": "(+1/0)", "note": "Its own record has further notes.", "HSE06": 0.04, "DD-r²SCAN": 0.03, "r²SCAN": 0.0}, {"member": "(0/-1)", "note": "Its own record has further notes. HSE06's, DD-r²SCAN's and r²SCAN's rest on an extended curve."}, {"member": "(-1/-2)", "note": "Its own record has further notes. HSE06's and DD-r²SCAN's rest on an extended curve."}]}]}